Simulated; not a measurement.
{"formula": "ScMoO4F", "space_group": "C2/m", "property": "band gap", "method": {"name": "HSE06, without phonons or spin–orbit coupling, but for the values that name the coupling", "program": "dft"}, "notes": ["Coordinates of k are in the reciprocal axes of the conventional cell."], "caution": "The crystal's structure or ground state is in some doubt; see the notes after the results.", "structure": {"cell": {"a": 9.131, "b": 7.046, "c": 8.259, "beta": 118.76}, "sites": [["Sc", "4i", 0.178, 0, 0.1868], ["Mo", "4i", 0.3645, 0, 0.7054], ["O", "4i", 0.2321, 0, 0.464], ["O", "4i", 0.4257, 0, 0.2482], ["O", "8j", 0.1734, 0.296, 0.1975], ["F", "4i", 0.0756, 0, 0.9075]], "relaxed_in": "r²SCAN", "starting_structure": "a calculated one from the Open Quantum Materials Database"}, "values": {"band_gap_eV": 5.26, "gap_type": "indirect, but nearly direct", "valence_top_at": "Γ", "conduction_bottom_at": "zone-boundary point k = (0, 0, 0.5)", "least_direct_gap_eV": 5.29, "least_direct_gap_at": "zone-boundary point k = (0, 0, 0.5)", "band_gap_with_spin_orbit_eV": 5.26}, "ground_state": {"method": "r²SCAN", "program": "dft", "energy_above_hull_meV_per_atom": 19, "band_gap_eV": 4.17, "magnetic_order": "none"}, "notes_on_the_results": {"notes": ["Spin–orbit coupling doesn't change the gap in r²SCAN on this structure, and so is taken not to change HSE06's.", "The remaining notes are on the crystal's structure and ground state.", "The crystal's relaxation moved far from the starting structure."], "on_the_method": {"known_error": "In our tests on 35 oxides of early transition metals to which it gave over 4 eV, HSE06's gap was always wider than the measured one, mostly an edge of absorption, by 1.0 eV on average."}}, "run_times": {"this_property": ["HSE06 single point with band energies (14 atoms, 36 k-points, bands at 6 k-points): 13 s on 16 vCPUs (AMD EPYC).", "r²SCAN+SOC single point with band energies (14 atoms, 45 k-points, with a search for the band edges over many further k-points): 14 s on 16 vCPUs (AMD EPYC).", "Together these used 7.2 vCPU-minutes.", "Of these, the runs added for a study of the band edges with spin–orbit coupling (methods run: r²SCAN+SOC) used 3.7 vCPU-minutes.", "A calculation may also rest on runs that weren't added for it."]}}